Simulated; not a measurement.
{"material": "P4mm BaTiO₃(110), distorted by relaxation, on P4₂/mnm IrO₂(100)", "what": "A dielectric film's permittivity, and the inverse capacitance of its ideal interface, calculated in r²SCAN+rVV10", "check_against_measurements": "The interface capacitance from this method failed its check against measurements, so it is only an ideal, abrupt interface's and shouldn't be taken for a real device's. On six measured capacitors it did worse than guessing, being about 60 m²/F too low for two of amorphous Al₂O₃, for which sapphire stood in, and from 7 too low to 9 too high for the others. The permittivities were far better than guessing, but also missed the bars that were set beforehand: the static one through a few crystals with soft modes, and the electronic one narrowly.", "cell": {"method": "Both lattices are from r²SCAN+rVV10 in VASP, and the electrode is strained to fit the film. This is the pair's smallest fit, whose faces needn't be those that would grow. The learned potential PET-MAD, with D3's dispersion, relaxed 32 placings and chose the endings and how the two lie. r²SCAN+rVV10 in our DFT code then relaxed the stack to 0.01 eV/Å, within any symmetry that it nearly had, and with the electrode's last 3 Å held where that potential left it. The DFT runs have no spin. It wasn't searched for unstable modes, and nothing tests whether the two would react.", "film": {"bulk_lattice_lengths_A": [3.976, 3.976, 4.038], "atoms": 80, "thickness_between_outer_atoms_A": 22.4, "plane_at_the_interface_before_relaxing": "2 O"}, "electrode": {"bulk_lattice_lengths_A": [4.47, 4.47, 3.159], "atoms": 54, "thickness_between_outer_atoms_A": 12.7, "plane_at_the_interface_before_relaxing": "3 O", "strain_in_the_plane": "+4.3% and +2.7%"}, "shortest_distance_across": "1.97 Å, from the electrode's Ir to the film's O"}, "warnings": ["Some of these results are doubtful; see the notes after them."], "definitions": "The permittivity is along the film's normal. For a film of thickness t, 1/C per area is t/(ε ε₀) plus this one interface's inverse capacitance, and a capacitor's other interface adds its own. t counts from where the film would begin if all its atoms had the density of its middle, and each Å by which that plane is moved into the film adds 11.29/ε m²/F. A negative value only means that the film acts thinner than t. The added oxide thickness is the same quantity in Å of SiO₂. The electrode's imperfect screening is included. A small part of that, the Fermi level's rise within its bands, was worked out from its levels outside the program. Here t counts from 0.40 Å above the electrode's highest atom. Our DFT code's own output counts t from the input's dielectric_boundary, midway between the two sides, and lacks that small part, so it prints another value.", "with_relaxed_ions": {"method": "r²SCAN+rVV10, on 5×3 k-points with 0.15 eV of Gaussian smearing. A charged sheet over the film draws in 3×10¹² electrons per cm², and the values come from a straight line through the potential's change in the film. The ions relax in its field, at 0 K, with the film free along its normal and in shear but clamped in its plane. Constant forces cancel those that the first relaxation left.", "program": "Our DFT code (PAW, 500 eV)", "known_error": "The permittivity was a median of 4% from measurements at room temperature, on 39 crystals, but four of the five measured above 30 came out 18 to 110% too high. The inverse capacitance failed its check, and in trials on about 40 stacks a thicker film, a tighter relaxation or an electrode's finer k-mesh moved it by up to 0.8 m²/F, but for one that then fell into another structure.", "warnings": ["Some of these results are doubtful; see the notes after them."], "why_null": "The field in the film is too small, or of the wrong sign, to give a permittivity. The bulk crystal is unstable at 0 K in this functional, so the static permittivity depends on how the film has distorted.", "errors_from_the_lines_bend_and_any_leak_alone": {"permittivity": 2000.0, "inverse_capacitance_m2_per_F": 0.4}, "static_permittivity": null, "inverse_interface_capacitance_m2_per_F": null, "added_oxide_thickness_A": null, "notes_on_the_results": {"warnings": ["The gate stack's results may be inaccurate because the permittivity varies by 286.7% near the middle of the film. Use a thicker film of one material.", "The film's permittivity is -867, but a stable dielectric's is at least 1. Check that the film's structure is stable, and that none of its atoms are conducting."]}}, "with_frozen_ions": {"method": "r²SCAN+rVV10, on 5×3 k-points with 0.15 eV of Gaussian smearing. A charged sheet over the film draws in 3×10¹² electrons per cm², and the values come from a straight line through the potential's change in the film. The ions are frozen.", "program": "Our DFT code (PAW, 500 eV)", "known_error": "The permittivity was 5% too high on average, against 36 measured crystals. This inverse capacitance wasn't compared with measurements. A k-mesh twice as fine moved it by up to 0.3 m²/F on ten electrodes. VASP repeated it within 0.5 on five of the six stacks that had a value in both codes.", "errors_from_the_lines_bend_and_any_leak_alone": {"permittivity": 0.03, "inverse_capacitance_m2_per_F": 0.1}, "electronic_permittivity": 5.63, "inverse_interface_capacitance_m2_per_F": 2.1, "added_oxide_thickness_A": 0.7}, "bulk_crystal": {"method": "The dielectric response of the film's bulk crystal in r²SCAN+rVV10, along the film's normal, at 0 K and in a fixed cell", "program": "our DFT code", "known_error": "Against measurements, the electronic value was 5% too high on average (41 crystals). The static one was a median of 5% off (43), but up to 60% too high where a mode is soft, and over three times too high in rutile.", "why_null": "The crystal has an unstable mode at 0 K, and so no static permittivity.", "pressure_at_this_lattice_GPa": 0.0, "static_permittivity": null, "electronic_permittivity": 5.81}, "structure": {"about": "As relaxed above. The first 80 atoms are the film's.", "cell_in_the_plane_A": [[0.0, 5.623], [-8.076, 0.0]], "symbols": "O Ba Ti O O O Ba Ti O O O Ba Ti O O O Ba Ti O O O Ba Ti O O O Ba Ti O O O Ba Ti O O O Ba Ti O O O Ba Ti O O O Ba Ti O O O Ba Ti O O O Ba Ti O O O Ba Ti O O O Ba Ti O O O Ba Ti O O O Ba Ti O O O Ir O O Ir O O Ir O O Ir O O Ir O O Ir O O Ir O O Ir O O Ir O O Ir O O Ir O O Ir O O Ir O O Ir O O Ir O O Ir O O Ir O O Ir O", "positions_A": "-2.04 4.21 41.40; -4.03 2.83 40.38; -1.99 5.42 40.16; -0.03 0.13 40.22; -2.05 1.57 38.93; -2.04 4.31 38.74; -4.01 5.62 37.40; -1.92 2.72 37.45; -0.06 2.84 37.45; -2.04 4.26 35.98; -2.04 1.43 36.07; -4.00 2.78 34.61; -1.93 -0.09 34.59; -0.06 0.02 34.60; -2.05 1.46 33.19; -2.04 4.26 33.21; -4.00 -0.02 31.78; -1.92 2.74 31.77; -0.06 2.83 31.79; -2.05 4.25 30.37; -2.04 1.44 30.41; -3.99 2.79 28.97; -1.92 -0.05 28.94; -0.06 0.01 28.96; -2.05 1.43 27.58; -2.05 4.25 27.59; -3.99 -0.01 26.15; -1.92 2.77 26.12; -0.06 2.82 26.17; -2.04 4.21 24.76; -2.05 1.42 24.80; -3.98 2.81 23.34; -1.92 5.59 23.26; -0.06 0.02 23.33; -2.12 1.37 22.00; -2.04 4.28 21.91; -3.94 0.00 20.48; -1.88 2.73 20.48; -0.15 2.72 20.83; -1.96 1.22 19.30; -6.07 4.20 41.40; 0.01 2.83 40.38; -6.03 5.42 40.15; -4.08 0.13 40.22; -6.09 1.57 38.92; -6.08 4.30 38.73; -8.05 5.62 37.40; -5.96 2.71 37.45; -4.11 2.84 37.45; -6.08 4.25 35.97; -6.08 1.43 36.06; -8.05 2.78 34.61; -5.97 -0.10 34.60; -4.11 0.02 34.59; -6.09 1.45 33.18; -6.08 4.26 33.19; -8.05 -0.02 31.78; -5.97 2.73 31.80; -4.12 2.83 31.78; -6.09 4.25 30.34; -6.08 1.43 30.37; -8.05 2.79 28.96; -5.97 -0.06 28.99; -4.12 0.01 28.97; -6.08 1.43 27.51; -6.08 4.24 27.54; -8.05 -0.01 26.14; -5.96 2.78 26.19; -4.12 2.82 26.16; -6.09 4.25 24.70; -6.07 1.43 24.68; 0.02 2.80 23.37; -5.96 -0.01 23.38; -4.12 5.61 23.34; -6.03 1.33 21.75; -6.09 4.23 21.86; 0.00 5.59 20.49; -5.91 2.85 20.63; -4.05 2.95 20.61; -6.63 3.27 19.02; -4.26 4.50 6.00; -5.29 3.11 6.96; -3.42 3.30 7.78; -6.16 4.30 8.17; -5.27 0.26 9.07; -4.39 1.86 9.93; -4.39 4.67 10.35; -5.26 3.06 11.20; -3.42 3.30 12.04; -6.12 4.25 12.49; -5.26 0.25 13.32; -4.38 1.85 14.16; -4.37 4.68 14.60; -5.24 3.07 15.41; -3.40 3.29 16.27; -6.09 4.28 16.66; -5.25 0.29 17.38; -4.41 1.75 18.37; -6.95 2.62 6.00; -7.98 1.23 6.96; -6.11 1.43 7.78; -0.77 2.43 8.17; -7.96 4.01 9.07; -7.08 5.61 9.93; -7.08 2.80 10.35; -7.95 1.18 11.20; -6.12 1.44 12.04; -0.73 2.37 12.48; -7.95 4.00 13.32; -7.10 0.01 14.18; -7.11 2.81 14.61; -7.99 1.20 15.50; -6.17 1.54 16.29; -0.70 2.36 16.89; -7.83 4.02 17.64; -7.02 0.10 18.24; -1.57 0.75 6.00; -2.59 4.98 6.96; -0.73 5.18 7.78; -3.47 0.55 8.17; -2.57 2.13 9.07; -1.70 3.73 9.92; -1.70 0.92 10.35; -2.56 4.93 11.20; -0.74 5.19 12.04; -3.43 0.49 12.48; -2.56 2.11 13.32; -1.70 3.73 14.16; -1.70 0.93 14.64; -2.54 4.92 15.46; -0.74 5.16 16.32; -3.36 0.46 16.77; -2.58 2.11 17.66; -1.65 3.71 18.72"}, "notes_on_the_results": {"warnings": ["In the film's middle, bonds have changed by 0.05 Å rms and the spacing by +0.2%. So it is no longer quite the named crystal."]}, "run_times": ["structure search with the learned potential PET-MAD and D3 (134 atoms): 253 s on 16 vCPUs (Intel Xeon).", "r²SCAN+rVV10 relaxation of the stack in our DFT code (134 atoms): 1,327 s on 16 vCPUs (AMD EPYC).", "r²SCAN+rVV10 gating of the stack with frozen ions in our DFT code (134 atoms): 695 s on 16 vCPUs (AMD EPYC).", "r²SCAN+rVV10 gating of the stack with relaxed ions in our DFT code (134 atoms): 6,441 s on 32 vCPUs (AMD EPYC).", "r²SCAN+rVV10 dielectric response of the bulk crystal in our DFT code (5 atoms): 34 s on 16 vCPUs (AMD EPYC)."]}